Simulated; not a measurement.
{"material": "amorphous Hf₁O₁.₇₁N₀.₁₉ on Si", "family": "amorphous insulators on silicon, germanium and other cubic channels", "design": {"channel": "Si", "host": "Hf", "guest": null, "share": 0.5, "nitrogen": 0.1}, "what": "one periodic stack of amorphous Hf₁O₁.₇₁N₀.₁₉ and Si(001), with two interfaces", "formula": "Hf38N8O80Si88", "method": "A stack is periodic, with two abrupt interfaces on Si(001), and has no native oxide, interlayer, hydrogen or fixed charge. The insulator has just enough extra anions to take the electrons of the faces' cut bonds. The insulator was melted and quenched between the faces by the learned potential PET-MAD, with every mass set to 25 u, under restraints that keep the channel whole, its back bonds free of anions, the anions apart and the film unpolarised. Then r²SCAN relaxed it for up to about eight steps at one k-point, with the channel's inner planes held, and lined up the two sides by the potentials at their atoms. The insulator's edges are medians over 6 cells of the glass alone, which PET-MAD quenched and r²SCAN relaxed. They are from PBE0 with 1/ε∞ of exact exchange, in one snapshot of PET-MAD's zero-point and 300 K vibrations. The channel's edges are HSE06's at r²SCAN's lattice, with the valence edge raised as spin–orbit coupling raises r²SCAN's. The code is our DFT code, but for the channel's lattice and spin–orbit shift and the glass's ε∞, which are VASP's.", "check_against_measurements": {"summary": "This method failed its check, against internal photoemission from one group on 12 channels and photoemission from seven groups on silicon. Between channels, a change in the insulator's conduction edge over the channel's valence edge was 0.68 eV off (root mean square), where 0.5 was allowed and predicting no change gives 0.70. A change of insulator was 0.69 eV off for electrons, against 0.64, and 0.87 for holes, against 0.92. Without silica, both were about twice as far off as predicting no change. Against internal photoemission, the conduction edges of insulators other than silica lay 0.5 eV too low on silicon, on average, and 0.5 eV too high on germanium. Barriers for holes were 0.7 eV too high on average, and Al₂O₃'s and HfO₂'s on silicon 0.9 to 2.3 eV too high. Nine of the alloy channels weren't compared, SiGe among them. The channel's gap, which the barrier for electrons subtracts, is unchecked, as are the density, the permittivity and the bonds.", "properties": {}}, "caveats": ["The potential feels no long-range field, and it sets where the ions near the interface end up, and so the interface's dipole. Melting eight pairs again in r²SCAN moved their mean barriers by up to 0.7 eV, and the standard errors leave that out.", "A stack has a gap if r²SCAN gives it over 0.3 eV at its one k-point. The others are averaged in, and the mean is unsound if they are the majority.", "By our own rule, a cell is partly crystallised if its cations' strongest Bragg peak is over half a perfect crystal's. Glassy ones have 0.15 to 0.4 of it, and some lie between.", "The hybrid's gaps of these glasses can miss those of real films by about 2 eV either way. Silica's is 9.9 eV against a measured 8.9 (Afanas'ev and Stesmans, 2000)."], "against_photoemission": "This very pair wasn't compared. In the check's HfO₂ on Si, the insulator's conduction edge over the channel's valence edge is 0.65 eV below the median of 3 series of measurements (whose values span 0.1 eV), and the barrier for holes is 1.12 eV above the median of 6 series of measurements (whose values span 0.6 eV). Nitrogen moves the valence edge, and this design may miss by another amount.", "this_stack": {"electron_barrier_ev": 1.336, "hole_barrier_ev": 2.843, "r2scan_gap_at_one_k_point_ev": 0.564}, "mean_of_all_stacks": {"electron_barrier_ev": 1.387, "hole_barrier_ev": 2.792, "percent_with_a_gap": 100.0}, "partly_crystallised": false, "strongest_bragg_peak_of_the_cations": 0.275, "mean_atom_of_the_channel_faces": {"bonds_to_insulator_anions": 1.938, "bonds_to_insulator_cations": 0.0, "bonds_along_the_face": 0.0, "share_with_under_four_bonds": 0.062}, "largest_force_left_ev_angstrom": 0.103, "quench_ps": 13.8, "structure_from_learned_potential": {"lattice_angstrom": [[10.88, 0.0, 0.0], [0.0, 10.88, 0.0], [0.0, 0.0, 30.306]], "sites_fractional": [["Si", 0.962, 0.9671, 0.4586], ["Si", 0.2868, 0.2704, 0.4334], ["Si", 0.9831, 0.4726, 0.4501], ["Si", 0.2884, 0.775, 0.4452], ["Si", 0.5021, 0.947, 0.4496], ["Si", 0.7582, 0.2796, 0.4562], ["Si", 0.4879, 0.4691, 0.4491], ["Si", 0.753, 0.759, 0.4463], ["Si", 0.1222, 0.3708, 0.402], ["Si", 0.3874, 0.1021, 0.4063], ["Si", 0.1287, 0.8852, 0.4088], ["Si", 0.3812, 0.6188, 0.4041], ["Si", 0.6286, 0.3708, 0.4032], ["Si", 0.8653, 0.1222, 0.4126], ["Si", 0.6281, 0.8646, 0.3962], ["Si", 0.8776, 0.62, 0.406], ["Si", 0.9932, 0.2397, 0.3615], ["Si", 0.2466, 0.0022, 0.3596], ["Si", 0.0045, 0.752, 0.3622], ["Si", 0.2504, 0.5003, 0.3589], ["Si", 0.5, 0.2452, 0.3603], ["Si", 0.7523, 0.0046, 0.3596], ["Si", 0.4974, 0.7422, 0.3565], ["Si", 0.7507, 0.501, 0.3592], ["Si", 0.125, 0.125, 0.3141], ["Si", 0.375, 0.375, 0.3141], ["Si", 0.125, 0.625, 0.3141], ["Si", 0.375, 0.875, 0.3141], ["Si", 0.625, 0.125, 0.3141], ["Si", 0.875, 0.375, 0.3141], ["Si", 0.625, 0.625, 0.3141], ["Si", 0.875, 0.875, 0.3141], ["Si", 0.0, 0.0, 0.2692], ["Si", 0.25, 0.25, 0.2692], ["Si", 0.0, 0.5, 0.2692], ["Si", 0.25, 0.75, 0.2692], ["Si", 0.5, 0.0, 0.2692], ["Si", 0.75, 0.25, 0.2692], ["Si", 0.5, 0.5, 0.2692], ["Si", 0.75, 0.75, 0.2692], ["Si", 0.125, 0.375, 0.2244], ["Si", 0.375, 0.125, 0.2244], ["Si", 0.125, 0.875, 0.2244], ["Si", 0.375, 0.625, 0.2244], ["Si", 0.625, 0.375, 0.2244], ["Si", 0.875, 0.125, 0.2244], ["Si", 0.625, 0.875, 0.2244], ["Si", 0.875, 0.625, 0.2244], ["Si", 0.0, 0.25, 0.1795], ["Si", 0.25, 0.0, 0.1795], ["Si", 0.0, 0.75, 0.1795], ["Si", 0.25, 0.5, 0.1795], ["Si", 0.5, 0.25, 0.1795], ["Si", 0.75, 0.0, 0.1795], ["Si", 0.5, 0.75, 0.1795], ["Si", 0.75, 0.5, 0.1795], ["Si", 0.125, 0.125, 0.1346], ["Si", 0.375, 0.375, 0.1346], ["Si", 0.125, 0.625, 0.1346], ["Si", 0.375, 0.875, 0.1346], ["Si", 0.625, 0.125, 0.1346], ["Si", 0.875, 0.375, 0.1346], ["Si", 0.625, 0.625, 0.1346], ["Si", 0.875, 0.875, 0.1346], ["Si", 0.0033, 0.9993, 0.0881], ["Si", 0.2541, 0.2498, 0.0887], ["Si", 0.0002, 0.5043, 0.0902], ["Si", 0.2477, 0.7579, 0.0897], ["Si", 0.504, 0.9983, 0.0891], ["Si", 0.7439, 0.2553, 0.0897], ["Si", 0.5038, 0.4998, 0.0867], ["Si", 0.754, 0.7468, 0.0866], ["Si", 0.1358, 0.3891, 0.0474], ["Si", 0.3887, 0.1315, 0.0435], ["Si", 0.1334, 0.8832, 0.0392], ["Si", 0.3819, 0.641, 0.0471], ["Si", 0.6287, 0.3746, 0.0375], ["Si", 0.8751, 0.1325, 0.0483], ["Si", 0.6315, 0.8766, 0.0425], ["Si", 0.8866, 0.6256, 0.0398], ["Si", 0.9895, 0.2773, 0.0088], ["Si", 0.2851, 0.9994, 0.9958], ["Si", 0.0431, 0.7252, 0.9951], ["Si", 0.2544, 0.527, 0.0024], ["Si", 0.5336, 0.2177, 0.9911], ["Si", 0.7483, 0.0185, 0.001], ["Si", 0.4809, 0.7792, 0.9974], ["Si", 0.7849, 0.4747, 0.995], ["N", 0.3064, 0.6432, 0.8881], ["Hf", 0.1527, 0.5354, 0.7671], ["Hf", 0.6472, 0.2926, 0.8317], ["O", 0.2278, 0.9656, 0.783], ["Hf", 0.4476, 0.0343, 0.7058], ["O", 0.2855, 0.1434, 0.8616], ["O", 0.5476, 0.8306, 0.5676], ["O", 0.8483, 0.7028, 0.6944], ["O", 0.1727, 0.5348, 0.5859], ["O", 0.7759, 0.4924, 0.5814], ["O", 0.7968, 0.3877, 0.7384], ["O", 0.8649, 0.6598, 0.7954], ["O", 0.9368, 0.1548, 0.7343], ["Hf", 0.1295, 0.6388, 0.8657], ["Hf", 0.2604, 0.3228, 0.8289], ["O", 0.7222, 0.5065, 0.674], ["Hf", 0.7885, 0.1275, 0.6336], ["O", 0.3829, 0.8892, 0.9828], ["Hf", 0.8136, 0.5732, 0.7402], ["Hf", 0.9597, 0.8533, 0.6771], ["N", 0.478, 0.4922, 0.708], ["Hf", 0.7011, 0.653, 0.8369], ["O", 0.1988, 0.6436, 0.7099], ["O", 0.5558, 0.1318, 0.8489], ["O", 0.376, 0.3666, 0.4591], ["O", 0.0244, 0.8326, 0.7395], ["O", 0.812, 0.8027, 0.8623], ["Hf", 0.4364, 0.0788, 0.8998], ["O", 0.7552, 0.0051, 0.579], ["O", 0.4618, 0.3595, 0.5855], ["Hf", 0.1188, 0.1094, 0.7519], ["Hf", 0.4659, 0.5048, 0.776], ["Hf", 0.1392, 0.5697, 0.6506], ["O", 0.7467, 0.5072, 0.9445], ["O", 0.6703, 0.7214, 0.4884], ["O", 0.1852, 0.7098, 0.4747], ["O", 0.6035, 0.0124, 0.4813], ["O", 0.3682, 0.8651, 0.7094], ["O", 0.2888, 0.1425, 0.6294], ["Hf", 0.3677, 0.5248, 0.5935], ["Hf", 0.9246, 0.9079, 0.9093], ["Hf", 0.4628, 0.1863, 0.6123], ["N", 0.0519, 0.0586, 0.8924], ["O", 0.9749, 0.4765, 0.6522], ["O", 0.2613, 0.3577, 0.8955], ["Hf", 0.6362, 0.8623, 0.6211], ["O", 0.8175, 0.0295, 0.8721], ["Hf", 0.1379, 0.6296, 0.5294], ["O", 0.113, 0.2235, 0.8052], ["O", 0.45, 0.3915, 0.8404], ["O", 0.9767, 0.5622, 0.8889], ["O", 0.786, 0.2645, 0.8763], ["O", 0.4819, 0.2254, 0.94], ["N", 0.2955, 0.4042, 0.7652], ["O", 0.7328, 0.2085, 0.6889], ["O", 0.3348, 0.6565, 0.6379], ["Hf", 0.1537, 0.2057, 0.918], ["O", 0.5622, 0.9439, 0.8998], ["O", 0.8952, 0.3694, 0.979], ["O", 0.2783, 0.073, 0.9473], ["Hf", 0.6435, 0.1064, 0.5344], ["O", 0.8048, 0.7782, 0.607], ["O", 0.483, 0.2433, 0.6808], ["O", 0.787, 0.9198, 0.783], ["O", 0.5456, 0.0244, 0.6443], ["Hf", 0.9462, 0.3241, 0.7004], ["O", 0.0096, 0.0132, 0.8058], ["Hf", 0.3991, 0.4917, 0.9025], ["Hf", 0.4294, 0.6763, 0.6936], ["Hf", 0.3165, 0.3224, 0.7036], ["Hf", 0.8349, 0.5923, 0.6324], ["O", 0.3365, 0.6278, 0.5373], ["O", 0.9449, 0.2198, 0.6388], ["O", 0.7409, 0.47, 0.8488], ["N", 0.1269, 0.2562, 0.6989], ["O", 0.3136, 0.1397, 0.7314], ["O", 0.6438, 0.1163, 0.9839], ["Hf", 0.8626, 0.4274, 0.9003], ["Hf", 0.9505, 0.8251, 0.8034], ["O", 0.8763, 0.3723, 0.4599], ["O", 0.9722, 0.9982, 0.5116], ["O", 0.7631, 0.1684, 0.8004], ["O", 0.335, 0.9124, 0.8758], ["O", 0.9984, 0.4866, 0.7382], ["O", 0.0327, 0.7198, 0.6402], ["Hf", 0.9235, 0.8947, 0.5651], ["N", 0.6902, 0.2719, 0.507], ["O", 0.2725, 0.4269, 0.6512], ["O", 0.5472, 0.6018, 0.8738], ["O", 0.1087, 0.9948, 0.692], ["O", 0.5428, 0.5788, 0.5757], ["O", 0.6451, 0.5942, 0.7751], ["O", 0.585, 0.041, 0.745], ["O", 0.1462, 0.6188, 0.9822], ["Hf", 0.1143, 0.126, 0.6478], ["O", 0.5759, 0.7523, 0.6667], ["O", 0.003, 0.7815, 0.9481], ["O", 0.0179, 0.7524, 0.5483], ["O", 0.0442, 0.5057, 0.4968], ["O", 0.1513, 0.4755, 0.8307], ["O", 0.5806, 0.342, 0.7702], ["O", 0.5785, 0.8032, 0.8329], ["Hf", 0.5117, 0.7019, 0.5234], ["O", 0.3768, 0.6694, 0.7633], ["Hf", 0.2218, 0.8019, 0.7514], ["Hf", 0.6698, 0.9664, 0.842], ["Hf", 0.1791, 0.979, 0.8489], ["O", 0.5162, 0.7219, 0.9498], ["O", 0.4765, 0.1103, 0.5543], ["Hf", 0.7686, 0.068, 0.7432], ["O", 0.8609, 0.8551, 0.4619], ["O", 0.8053, 0.9747, 0.677], ["O", 0.0112, 0.2998, 0.8879], ["O", 0.8245, 0.9601, 0.9607], ["O", 0.0769, 0.2034, 0.9751], ["O", 0.3502, 0.4748, 0.9659], ["O", 0.0585, 0.8278, 0.863], ["Hf", 0.9329, 0.1622, 0.8492], ["Hf", 0.4621, 0.7703, 0.8886], ["N", 0.135, 0.7033, 0.7997], ["Hf", 0.6255, 0.3655, 0.7056], ["Hf", 0.6322, 0.4123, 0.5553], ["O", 0.5465, 0.5051, 0.4972], ["N", 0.4144, 0.8336, 0.4732], ["O", 0.6635, 0.2298, 0.5973], ["O", 0.9964, 0.981, 0.6161]]}, "structure_after_r2scan": {"lattice_angstrom": [[10.88, 0.0, 0.0], [0.0, 10.88, 0.0], [0.0, 0.0, 30.306]], "sites_fractional": [["Si", 0.9597, 0.9649, 0.4587], ["Si", 0.2858, 0.2691, 0.4322], ["Si", 0.9801, 0.4676, 0.4469], ["Si", 0.2781, 0.7835, 0.4487], ["Si", 0.5006, 0.9451, 0.4476], ["Si", 0.7544, 0.2822, 0.4569], ["Si", 0.4808, 0.4694, 0.4487], ["Si", 0.7523, 0.7564, 0.4471], ["Si", 0.1191, 0.3659, 0.4], ["Si", 0.3848, 0.0986, 0.4062], ["Si", 0.1237, 0.8855, 0.4076], ["Si", 0.368, 0.6208, 0.4079], ["Si", 0.6257, 0.3733, 0.4036], ["Si", 0.8601, 0.1203, 0.4143], ["Si", 0.6284, 0.86, 0.3962], ["Si", 0.875, 0.6184, 0.406], ["Si", 0.9888, 0.2351, 0.3608], ["Si", 0.2444, 0.0007, 0.3587], ["Si", 0.0019, 0.7502, 0.3616], ["Si", 0.2494, 0.4995, 0.3589], ["Si", 0.4991, 0.2453, 0.3604], ["Si", 0.7506, 0.0024, 0.3597], ["Si", 0.4921, 0.7381, 0.3578], ["Si", 0.749, 0.5007, 0.3588], ["Si", 0.125, 0.125, 0.3141], ["Si", 0.375, 0.375, 0.3141], ["Si", 0.125, 0.625, 0.3141], ["Si", 0.375, 0.875, 0.3141], ["Si", 0.625, 0.125, 0.3141], ["Si", 0.875, 0.375, 0.3141], ["Si", 0.625, 0.625, 0.3141], ["Si", 0.875, 0.875, 0.3141], ["Si", 0.0, 0.0, 0.2692], ["Si", 0.25, 0.25, 0.2692], ["Si", 0.0, 0.5, 0.2692], ["Si", 0.25, 0.75, 0.2692], ["Si", 0.5, 0.0, 0.2692], ["Si", 0.75, 0.25, 0.2692], ["Si", 0.5, 0.5, 0.2692], ["Si", 0.75, 0.75, 0.2692], ["Si", 0.125, 0.375, 0.2244], ["Si", 0.375, 0.125, 0.2244], ["Si", 0.125, 0.875, 0.2244], ["Si", 0.375, 0.625, 0.2244], ["Si", 0.625, 0.375, 0.2244], ["Si", 0.875, 0.125, 0.2244], ["Si", 0.625, 0.875, 0.2244], ["Si", 0.875, 0.625, 0.2244], ["Si", 0.0, 0.25, 0.1795], ["Si", 0.25, 0.0, 0.1795], ["Si", 0.0, 0.75, 0.1795], ["Si", 0.25, 0.5, 0.1795], ["Si", 0.5, 0.25, 0.1795], ["Si", 0.75, 0.0, 0.1795], ["Si", 0.5, 0.75, 0.1795], ["Si", 0.75, 0.5, 0.1795], ["Si", 0.125, 0.125, 0.1346], ["Si", 0.375, 0.375, 0.1346], ["Si", 0.125, 0.625, 0.1346], ["Si", 0.375, 0.875, 0.1346], ["Si", 0.625, 0.125, 0.1346], ["Si", 0.875, 0.375, 0.1346], ["Si", 0.625, 0.625, 0.1346], ["Si", 0.875, 0.875, 0.1346], ["Si", 0.0024, 0.9976, 0.0893], ["Si", 0.2531, 0.2514, 0.0899], ["Si", 0.999, 0.505, 0.0901], ["Si", 0.2464, 0.7584, 0.0897], ["Si", 0.5029, 0.9984, 0.0897], ["Si", 0.7433, 0.2541, 0.0901], ["Si", 0.5023, 0.5004, 0.0873], ["Si", 0.7527, 0.7465, 0.0869], ["Si", 0.1359, 0.3883, 0.0482], ["Si", 0.3839, 0.1313, 0.0453], ["Si", 0.1279, 0.8833, 0.0395], ["Si", 0.3792, 0.6395, 0.0472], ["Si", 0.6253, 0.3746, 0.0386], ["Si", 0.873, 0.1268, 0.0498], ["Si", 0.6294, 0.8765, 0.043], ["Si", 0.8807, 0.6239, 0.0391], ["Si", 0.9905, 0.2706, 0.0128], ["Si", 0.2785, 0.0017, 0.9979], ["Si", 0.0347, 0.7265, 0.9959], ["Si", 0.2476, 0.5293, 0.0027], ["Si", 0.5283, 0.2176, 0.9947], ["Si", 0.7441, 0.0191, 0.0015], ["Si", 0.4754, 0.7831, 0.9995], ["Si", 0.784, 0.4655, 0.9956], ["N", 0.2858, 0.6486, 0.8862], ["Hf", 0.0978, 0.5153, 0.7656], ["Hf", 0.6361, 0.3009, 0.8173], ["O", 0.1951, 0.9431, 0.7808], ["Hf", 0.4083, 0.0227, 0.6963], ["O", 0.2684, 0.1425, 0.8603], ["O", 0.5376, 0.8255, 0.5653], ["O", 0.8042, 0.6785, 0.6937], ["O", 0.1579, 0.5326, 0.5829], ["O", 0.7538, 0.4847, 0.585], ["O", 0.723, 0.3685, 0.7575], ["O", 0.8319, 0.6502, 0.7932], ["O", 0.8971, 0.1442, 0.7381], ["Hf", 0.1094, 0.6352, 0.8634], ["Hf", 0.2402, 0.3202, 0.8279], ["O", 0.7433, 0.4476, 0.6803], ["Hf", 0.7452, 0.124, 0.6321], ["O", 0.3758, 0.8914, 0.9856], ["Hf", 0.7629, 0.5539, 0.7433], ["Hf", 0.9216, 0.8335, 0.6718], ["N", 0.4824, 0.5046, 0.7054], ["Hf", 0.676, 0.6565, 0.8393], ["O", 0.1483, 0.6182, 0.7104], ["O", 0.5391, 0.1594, 0.8531], ["O", 0.3729, 0.3627, 0.4597], ["O", 0.9843, 0.8153, 0.7355], ["O", 0.806, 0.7945, 0.8624], ["Hf", 0.4229, 0.0943, 0.9008], ["O", 0.7371, 0.0049, 0.5762], ["O", 0.4343, 0.3566, 0.5811], ["Hf", 0.0833, 0.0913, 0.7502], ["Hf", 0.4258, 0.5054, 0.7713], ["Hf", 0.1233, 0.5487, 0.6481], ["O", 0.7447, 0.4844, 0.9441], ["O", 0.6664, 0.7175, 0.4887], ["O", 0.1747, 0.7624, 0.4861], ["O", 0.6007, 0.0102, 0.4801], ["O", 0.3243, 0.8572, 0.7009], ["O", 0.2611, 0.1237, 0.6309], ["Hf", 0.3516, 0.5233, 0.5896], ["Hf", 0.9108, 0.9017, 0.9082], ["Hf", 0.4287, 0.1838, 0.6073], ["N", 0.0433, 0.0495, 0.8916], ["O", 0.9668, 0.4503, 0.6515], ["O", 0.2435, 0.3531, 0.8948], ["Hf", 0.6248, 0.861, 0.6187], ["O", 0.8034, 0.0324, 0.8703], ["Hf", 0.1269, 0.6354, 0.5278], ["O", 0.0925, 0.2093, 0.8041], ["O", 0.4088, 0.4154, 0.8352], ["O", 0.953, 0.5592, 0.8854], ["O", 0.7972, 0.2728, 0.85], ["O", 0.4713, 0.228, 0.9445], ["N", 0.2542, 0.4027, 0.7594], ["O", 0.7104, 0.2025, 0.6905], ["O", 0.3109, 0.6429, 0.6386], ["Hf", 0.1394, 0.2, 0.9192], ["O", 0.545, 0.9594, 0.9001], ["O", 0.8948, 0.362, 0.9856], ["O", 0.2691, 0.0735, 0.949], ["Hf", 0.6232, 0.1073, 0.5324], ["O", 0.7917, 0.7759, 0.6103], ["O", 0.4461, 0.2335, 0.6777], ["O", 0.76, 0.9042, 0.7821], ["O", 0.5264, 0.0277, 0.6375], ["Hf", 0.8958, 0.306, 0.6999], ["O", 0.9834, 0.0014, 0.804], ["Hf", 0.3785, 0.4973, 0.8999], ["Hf", 0.414, 0.6813, 0.69], ["Hf", 0.2689, 0.2982, 0.7025], ["Hf", 0.8291, 0.5712, 0.6362], ["O", 0.3251, 0.6238, 0.5337], ["O", 0.9085, 0.1978, 0.637], ["O", 0.7075, 0.4709, 0.8504], ["N", 0.085, 0.2371, 0.6975], ["O", 0.2786, 0.1205, 0.7294], ["O", 0.6411, 0.1202, 0.9859], ["Hf", 0.8465, 0.4204, 0.8934], ["Hf", 0.9251, 0.8129, 0.8022], ["O", 0.8744, 0.3729, 0.4642], ["O", 0.977, 0.9957, 0.5118], ["O", 0.6882, 0.1305, 0.7938], ["O", 0.3199, 0.9153, 0.8773], ["O", 0.9379, 0.4548, 0.7416], ["O", 0.997, 0.689, 0.641], ["Hf", 0.9052, 0.887, 0.5602], ["N", 0.6798, 0.2717, 0.5071], ["O", 0.2516, 0.4088, 0.6501], ["O", 0.5275, 0.6082, 0.8784], ["O", 0.0673, 0.9817, 0.6908], ["O", 0.5256, 0.5766, 0.5761], ["O", 0.6038, 0.5902, 0.7812], ["O", 0.5492, 0.0109, 0.7324], ["O", 0.1385, 0.6207, 0.9835], ["Hf", 0.0795, 0.1075, 0.6451], ["O", 0.5568, 0.7628, 0.6658], ["O", 0.9919, 0.7808, 0.9485], ["O", 0.9912, 0.7367, 0.5501], ["O", 0.0561, 0.5124, 0.4896], ["O", 0.1235, 0.4649, 0.8299], ["O", 0.5034, 0.3206, 0.7659], ["O", 0.5637, 0.8122, 0.8367], ["Hf", 0.5024, 0.7006, 0.5201], ["O", 0.3477, 0.6716, 0.7561], ["Hf", 0.1841, 0.7835, 0.7461], ["Hf", 0.6486, 0.9876, 0.8418], ["Hf", 0.1695, 0.9701, 0.8476], ["O", 0.5087, 0.7318, 0.9509], ["O", 0.4518, 0.1114, 0.5497], ["Hf", 0.7316, 0.0386, 0.7394], ["O", 0.8567, 0.853, 0.4668], ["O", 0.771, 0.9629, 0.6721], ["O", 0.9926, 0.2893, 0.8915], ["O", 0.8142, 0.9622, 0.9592], ["O", 0.0718, 0.195, 0.9775], ["O", 0.3368, 0.479, 0.9639], ["O", 0.0479, 0.8213, 0.8607], ["Hf", 0.9353, 0.1518, 0.8463], ["Hf", 0.447, 0.779, 0.8908], ["N", 0.1009, 0.6868, 0.7963], ["Hf", 0.5825, 0.3451, 0.7073], ["Hf", 0.6139, 0.4092, 0.5549], ["O", 0.5383, 0.5044, 0.4974], ["N", 0.4136, 0.834, 0.4727], ["O", 0.6308, 0.2325, 0.5959], ["O", 0.9827, 0.9555, 0.6133]]}, "definitions": "The barrier for holes is the channel's valence edge less the insulator's, and that for electrons is the insulator's conduction edge less the channel's. By our own rule, the glass's valence edge passes over one filled level for every 20 anions, which in oxides usually puts it 0.2 to 0.7 eV under the highest, and with nitrogen can put it further. Its conduction edge passes over up to as many empty levels that are spread over fewer than ten atoms.", "run_times": ["r²SCAN and HSE06 on the channel's crystal in our DFT code (8 atoms): 26 s on 16 vCPUs (Intel Xeon).", "melt, quench and vibrations of the glass with PET-MAD, 6 runs (99 atoms): 1,754 to 2,446 s each on 4 vCPUs (AMD EPYC).", "r²SCAN relaxation of the glass in our DFT code, 6 runs (99 atoms): 129 to 827 s each on 16 vCPUs (AMD EPYC, Intel Xeon).", "levels of the glass in our DFT code, once with HSE06 and twice with dielectric-dependent PBE0, 6 runs (99 atoms): 423 to 873 s each on 16 vCPUs (AMD EPYC, Intel Xeon).", "melt and quench of the insulator on the channel with PET-MAD, 10 runs (214 atoms): 579 to 1,509 s each on 16 vCPUs (AMD EPYC, Intel Xeon).", "r²SCAN relaxation of the stack in our DFT code, 10 runs (214 atoms): 140 to 484 s each on 16 vCPUs (AMD EPYC, Intel Xeon)."]}